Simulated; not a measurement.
{"formula": "MgVB4", "space_group": "Immm", "property": "Bader charges", "method": {"name": "r²SCAN, with Bader's analysis of the density", "program": "our DFT code", "known_error": "In our tests on over 100 crystals, our DFT code's and VASP's mean charges of an element differed by 0.01 e in the median, and by about 0.3 e at most, in perchlorates, where our DFT code's match a calculation with all the electrons."}, "notes": ["A Bader charge is not an oxidation state: in a salt it's usually smaller, and in an alloy it also counts how the atoms share the space.", "Our own script averages the atoms' charges, and gives any maximum of the density on a bond between two like atoms of a non-metal or metalloid to those atoms.", "Electrons between the atoms, as in an electride, count as an atom's unless the density has a maximum there.", "The remaining notes are on the crystal's structure and ground state.", "r²SCAN can give a metal moments that are too large, or that the real one lacks, and can choose the wrong order."], "structure": {"cell": {"a": 2.999, "b": 5.233, "c": 6.58}, "sites": [["Mg", "2a", 0, 0, 0], ["V", "2c", 0.5, 0.5, 0], ["B", "8l", 0, 0.3358, 0.2477]], "relaxed_in": "r²SCAN", "starting_structure": "a calculated one from the Open Quantum Materials Database"}, "values": {"mean_charges_e": {"Mg": 1.68, "V": 1.32, "B": -0.75}, "mean_basin_volumes_Å3": {"Mg": 4.5, "V": 9.1, "B": 9.5}}, "ground_state": {"method": "r²SCAN", "program": "our DFT code", "energy_above_hull_meV_per_atom": 41, "magnetic_order": "antiferromagnetic"}, "notes_on_the_results": {"notes": ["The remaining notes are on the crystal's structure and ground state.", "Another structure of this formula, one from OQMD in space group P6/mmm, lies 26 meV per atom below the crystal."]}, "run_times": {"this_property": ["Our DFT code, r²SCAN single point with Bader charges (24 atoms, 576 k-points, spin-polarised): 82 s on 16 vCPUs (AMD EPYC)."]}}